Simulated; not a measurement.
{"formula": "Ba2FeF6", "space_group": "Cmce", "property": "refractive index and optical absorption", "method": {"name": "r²SCAN+U by independent particles, moved to HSE06's gap, without excitons, local fields, phonons or spin–orbit coupling", "program": "dft", "known_error": "We have no test on magnets, and in our tests on 54 other crystals with direct gaps over 1.2 eV, it missed the refractive index measured below the gap by 3% on average."}, "notes": ["In a magnet one shift for all transitions is crude, and those within an ion's own shell, which colour many such crystals, are missing.", "The onsets share the error of HSE06's gap. In our tests on 44 magnetic insulators of 3d metals, HSE06 missed the measured gap, mostly an edge of absorption, by 0.7 eV on average, and was usually too wide.", "Coordinates of k are in the reciprocal axes of the conventional cell.", "The remaining notes are on the crystal's structure and ground state.", "In our tests on five chlorides and bromides, the gap in r²SCAN with a U was up to 1.5 eV too narrow. We have tested no fluoride, whose gap may be several eV too narrow.", "r²SCAN+U can choose the wrong magnetic order, or give one to a crystal that really has none."], "caution": "Some of these results are doubtful; see the notes after them.", "structure": {"cell": {"a": 17.39, "b": 6.111, "c": 6.108}, "sites": [["Ba", "8d", 0.3395, 0, 0], ["Fe", "4a", 0, 0, 0], ["F", "8e", 0.25, 0.2454, 0.25], ["F", "16g", 0.0793, 0.1616, 0.838]], "relaxed_in": "r²SCAN+U (U = 2.5 eV on Fe)", "starting_structure": "a calculated one from the Open Quantum Materials Database"}, "values": {"refractive_index_at_long_wavelengths": 1.52, "electronic_permittivity": 2.3, "refractive_index_at_589_nm": 1.53, "refractive_index_at_589_nm_by_polarisation": {"along a": 1.52, "along b": 1.53, "along c": 1.53}, "birefringence_at_long_wavelengths": 0.01, "birefringence_at_589_nm": 0.012, "abbe_number": 68, "onset_of_direct_absorption_at_1_per_μm_eV": 4.58, "onset_above_band_gap_eV": 0.09, "onset_of_direct_absorption_at_10_per_μm_eV": 7.99, "direct_absorption_at_589_nm_per_μm": 0, "efficiency_of_an_ideal_solar_cell_0.5_μm_thick_by_direct_absorption_percent": 0.0}, "ground_state": {"method": "r²SCAN+U", "program": "dft", "energy_above_hull_meV_per_atom": 49, "magnetic_order": "ferromagnetic", "kind_of_order_is_decided_in_this_method": false}, "notes_on_the_results": {"notes": ["Every transition is moved up by 0.89 eV, which makes the least direct gap 4.58 eV, as in HSE06. The band gap in HSE06 is 4.49 eV, and without a phonon or the flip of a spin nothing is absorbed between the two.", "The transition across r²SCAN+U's least direct gap, at a point near k = (1, 0.2, 0.2), is weak: its Kane energy 2|p|²/m is 0.03 eV, as a mean over polarisations (0.00 along a, 0.05 along b and 0.05 along c). No transition at that point up to 3.0 eV higher has a mean Kane energy of 1 eV.", "Some polarisation reaches 1 per μm at 4.58 eV, but from 4.67 to 5.68 eV none does, and only at 7.65 eV do they all. By axis, it is first reached at 7.65 eV along a, 4.58 eV along b and 4.58 eV along c. In between, the strongest absorption falls back to 0.00 per μm, at 4.82 eV.", "Up to 12 eV, the mean ε₂, smoothed by 0.1 eV, has peaks of 0.24 at 6.4 eV, 1.3 at 9.2 eV and 2.1 at 10.3 eV.", "A weaker band lies below the main absorption, and the onset at 1 per μm may be either's.", "The remaining notes are on the crystal's structure and ground state.", "The magnetic order is undecided, since the lowest states are too close to rank with confidence."]}, "run_times": {"this_property": ["HSE06 single point with band energies (18 atoms, 3×3×3 k-mesh, bands at 8 k-points, spin-polarised): 44 s on 16 vCPUs (AMD EPYC).", "r²SCAN+U single point with independent-particle optics (18 atoms, 144 k-points, 72-point k-mesh for the optics, 177 bands, k·p interpolation between the k-points, spin-polarised): 67 s on 16 vCPUs (AMD EPYC).", "r²SCAN+U single point with independent-particle optics (18 atoms, 144 k-points, 1 k-point for the optics, 65 empty bands, spin-polarised): 44 s on 16 vCPUs (AMD EPYC).", "Together these used 41 vCPU-minutes."]}}